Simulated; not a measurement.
{"material": "Au(001) on Co-ended CoSi(111) (FeSi structure)", "family": "metal films on silicides and a germanide", "design": {"metal": "Au(001)", "substrate": "CoSi(111):Co"}, "interface": "Au(001) on Co-ended CoSi(111) (FeSi structure)", "metal_structure": "fcc", "model": "A clean film on a clean face, at 0 K. It is strained to a common cell with at least six of its atoms to a layer, and never to a smaller one or a multiple of that, even where the two lattices match, so it usually meets the face at many different sites. The work of adhesion is the work to part them, or twice the metal's surface energy if that is less. The contact angle follows from it by the Young–Dupré equation.", "method": "r²SCAN+rVV10 with PAW at 450 eV, in the DFT code. The learned potential PET-MAD searched for the face's reconstruction and the film's placing, and DFT relaxed the lowest that it found, with the ceramic's lower half held and the film's outer layers rigid. There is no dipole correction. Each material's crystal and surface energy, and an insulator's band edges, were calculated once beforehand, and aren't among this design's timed runs.", "check_against_measurements": {"summary": "No measurement of wetting was found for these crystals, so the values are unchecked. On insulating oxides and halides, the same method's changes were 0.73 J/m² off, against 0.84 for predicting none.", "properties": {}}, "warnings": ["This face's ending names its highest atoms, or an ionic crystal's highest cation, which needn't make up its whole outer plane."], "caution": "Some of these results are doubtful; see the notes after them.", "work_of_adhesion_J_per_m2": 2.62, "work_to_part_J_per_m2": 2.62, "work_to_part_before_sides_relax_J_per_m2": 3.07, "work_to_part_by_PET_MAD_J_per_m2": 2.06, "given_back_as_sides_relax_J_per_m2": {"film": 0.37, "ceramic": 0.08}, "contact_angle_degrees": 28, "metal_surface_energy_J_per_m2": 1.39, "ceramic_surface_energy_mean_of_both_faces_J_per_m2": 2.83, "first_layer_above_highest_ceramic_atom_angstrom": 1.45, "first_layer_to_nearest_ceramic_atom": {"Au–Co": {"least_angstrom": 2.44, "mean_angstrom": 2.65, "film_atoms": 15, "film_atoms_near_the_least": 13, "near_means_within_angstrom": 0.35}, "Au–Si": {"least_angstrom": 2.41, "mean_angstrom": 2.53, "film_atoms": 15, "film_atoms_near_the_least": 15, "near_means_within_angstrom": 0.35}}, "in_the_top_angstrom_of_a_cell_of_the_bare_face": "1 Co and 3 Si", "area_angstrom2": 132.7, "film_principal_strains": [0.0456, 0.0061], "angle_as_laid_between_film_shortest_in_plane_bond_and_face_shortest_repeat_degrees": 13.9, "k_mesh": [3, 3, 1], "crystals": ["CoSi is indexed in P213, with a = 4.376 Å, as DFT relaxed it. It started from the Crystallography Open Database's entry 1010036, which PET-MAD relaxed first."], "structure_relaxed_by_PET_MAD": {"cell_angstrom": [[12.376, 0.0, 0.0], [-6.188, 10.718, 0.0], [0.0, 0.0, 28.499]], "elements": ["Co", "Co", "Co", "Co", "Si", "Si", "Si", "Si", "Si", "Si", "Si", "Si", "Si", "Si", "Si", "Si", "Co", "Co", "Co", "Co", "Co", "Co", "Co", "Co", "Co", "Co", "Co", "Co", "Si", "Si", "Si", "Si", "Co", "Co", "Co", "Co", "Si", "Si", "Si", "Si", "Si", "Si", "Si", "Si", "Si", "Si", "Si", "Si", "Co", "Co", "Co", "Co", "Co", "Co", "Co", "Co", "Co", "Co", "Co", "Co", "Si", "Si", "Si", "Si", "Co", "Co", "Co", "Co", "Si", "Si", "Si", "Si", "Si", "Si", "Si", "Si", "Si", "Si", "Si", "Si", "Co", "Co", "Co", "Co", "Co", "Co", "Co", "Co", "Co", "Co", "Co", "Co", "Si", "Si", "Si", "Si", "Co", "Co", "Co", "Co", "Si", "Si", "Si", "Si", "Si", "Si", "Si", "Si", "Si", "Si", "Si", "Si", "Co", "Co", "Co", "Co", "Co", "Co", "Co", "Co", "Co", "Co", "Co", "Co", "Si", "Si", "Si", "Si", "Au", "Au", "Au", "Au", "Au", "Au", "Au", "Au", "Au", "Au", "Au", "Au", "Au", "Au", "Au", "Au", "Au", "Au", "Au", "Au", "Au", "Au", "Au", "Au", "Au", "Au", "Au", "Au", "Au", "Au", "Au", "Au", "Au", "Au", "Au", "Au", "Au", "Au", "Au", "Au", "Au", "Au", "Au", "Au", "Au", "Au", "Au", "Au", "Au", "Au", "Au", "Au", "Au", "Au", "Au", "Au", "Au", "Au", "Au", "Au"], "positions_angstrom": [[0.018, 7.277, 15.17], [3.03, 1.776, 15.116], [6.137, 7.016, 15.21], [9.345, 1.806, 15.203], [-2.468, 10.444, 14.658], [0.674, 5.161, 14.733], [3.729, 10.435, 14.612], [6.84, 5.023, 14.564], [-2.116, 7.641, 14.604], [0.971, 2.267, 14.628], [4.086, 7.609, 14.575], [7.217, 2.281, 14.612], [-4.796, 8.705, 14.709], [-1.56, 3.345, 14.562], [1.522, 8.762, 14.557], [4.559, 3.357, 14.741], [-0.672, 9.368, 13.821], [2.403, 3.973, 13.853], [5.49, 9.27, 13.866], [8.634, 3.938, 13.794], [2.21, 6.655, 13.805], [5.326, 1.307, 13.83], [8.384, 6.653, 13.855], [11.5, 1.273, 13.824], [-1.514, 5.492, 13.893], [1.538, 0.075, 13.858], [4.632, 5.435, 13.816], [7.777, 0.142, 13.771], [0.005, 7.161, 13.003], [3.102, 1.787, 12.979], [6.179, 7.123, 13.018], [9.298, 1.787, 13.001], [-3.096, 8.932, 12.82], [0.01, 3.575, 12.809], [3.102, 8.927, 12.78], [6.193, 3.567, 12.784], [-2.516, 6.807, 12.121], [0.59, 1.442, 12.106], [3.678, 6.792, 12.088], [6.778, 1.457, 12.081], [-5.226, 9.476, 12.12], [-2.114, 4.14, 12.103], [0.966, 9.495, 12.072], [4.054, 4.115, 12.109], [-1.56, 10.502, 12.092], [1.546, 5.144, 12.115], [4.659, 10.492, 12.11], [7.74, 5.136, 12.087], [-0.655, 5.737, 11.324], [2.439, 0.362, 11.314], [5.541, 5.723, 11.304], [8.641, 0.37, 11.299], [-0.907, 8.421, 11.313], [2.189, 3.063, 11.313], [5.294, 8.411, 11.316], [8.394, 3.064, 11.302], [1.55, 7.292, 11.296], [4.652, 1.93, 11.307], [7.741, 7.286, 11.324], [10.845, 1.926, 11.307], [-3.097, 8.93, 10.494], [0.001, 3.575, 10.492], [3.1, 8.931, 10.481], [6.191, 3.577, 10.482], [0.0, 0.0, 10.261], [-3.094, 5.359, 10.261], [6.188, 0.0, 10.261], [3.094, 5.359, 10.261], [0.584, 8.613, 9.543], [3.678, 3.254, 9.543], [6.772, 8.613, 9.543], [9.866, 3.254, 9.543], [0.979, 5.906, 9.544], [4.073, 0.547, 9.544], [7.167, 5.906, 9.544], [10.262, 0.547, 9.544], [-1.563, 6.917, 9.543], [1.531, 1.558, 9.543], [4.626, 6.917, 9.543], [7.72, 1.558, 9.543], [-3.764, 7.546, 8.772], [-0.67, 2.187, 8.772], [2.424, 7.546, 8.772], [5.518, 2.187, 8.772], [-3.959, 10.205, 8.772], [-0.865, 4.846, 8.772], [2.23, 10.205, 8.772], [5.324, 4.846, 8.772], [-1.558, 9.044, 8.772], [1.536, 3.684, 8.772], [4.63, 9.044, 8.772], [7.724, 3.684, 8.772], [-6.188, 10.718, 8.02], [-3.094, 5.359, 8.02], [0.0, 10.718, 8.02], [3.095, 5.359, 8.02], [0.0, 7.145, 7.8], [3.094, 1.786, 7.8], [6.189, 7.145, 7.8], [9.283, 1.786, 7.8], [-2.543, 10.386, 6.868], [0.551, 5.026, 6.868], [3.645, 10.386, 6.868], [6.739, 5.026, 6.868], [-2.11, 7.728, 6.869], [0.984, 2.369, 6.869], [4.078, 7.728, 6.869], [7.172, 2.369, 6.869], [-4.628, 8.682, 6.868], [-1.534, 3.323, 6.868], [1.56, 8.682, 6.868], [4.654, 3.323, 6.868], [-0.607, 9.322, 6.369], [2.487, 3.963, 6.369], [5.581, 9.322, 6.369], [8.675, 3.963, 6.369], [2.189, 6.583, 6.369], [5.283, 1.224, 6.369], [8.377, 6.583, 6.369], [11.471, 1.224, 6.369], [-1.581, 5.532, 6.368], [1.513, 0.172, 6.368], [4.607, 5.532, 6.368], [7.701, 0.172, 6.368], [0.001, 7.145, 5.5], [3.095, 1.786, 5.5], [6.189, 7.145, 5.5], [9.283, 1.786, 5.5], [5.578, 12.78, 16.586], [10.595, 12.904, 17.111], [8.058, 14.504, 16.582], [5.878, 16.395, 17.032], [4.58, 19.492, 16.719], [8.271, 10.528, 16.623], [13.876, 13.08, 17.058], [12.002, 15.373, 16.73], [9.992, 17.321, 16.778], [7.857, 19.193, 16.953], [12.508, 10.843, 16.011], [3.317, 15.291, 16.269], [14.588, 17.871, 16.597], [12.045, 19.7, 16.835], [16.031, 10.701, 17.03], [5.977, 10.839, 18.893], [10.181, 10.618, 18.814], [8.153, 12.672, 18.75], [6.054, 14.615, 18.962], [3.89, 17.151, 18.81], [1.825, 19.385, 18.895], [14.044, 10.666, 18.903], [12.212, 12.866, 19.177], [10.09, 15.07, 18.885], [8.01, 16.98, 18.838], [5.981, 19.15, 19.027], [16.167, 12.906, 18.875], [14.237, 15.203, 18.813], [12.207, 17.27, 18.824], [10.058, 19.288, 18.94], [5.98, 12.81, 20.949], [10.105, 12.81, 20.949], [8.042, 14.954, 20.949], [5.98, 17.098, 20.949], [3.917, 19.241, 20.949], [8.042, 10.667, 20.949], [14.23, 12.81, 20.949], [12.168, 14.954, 20.949], [10.105, 17.098, 20.949], [8.042, 19.241, 20.949], [12.168, 10.667, 20.949], [3.917, 14.954, 20.949], [14.23, 17.098, 20.949], [12.168, 19.241, 20.949], [16.293, 10.667, 20.949], [5.98, 10.666, 22.999], [10.105, 10.666, 22.999], [8.042, 12.81, 22.999], [5.98, 14.954, 22.999], [3.917, 17.097, 22.999], [1.854, 19.241, 22.999], [14.23, 10.666, 22.999], [12.168, 12.81, 22.999], [10.105, 14.954, 22.999], [8.042, 17.097, 22.999], [5.98, 19.241, 22.999], [16.293, 12.81, 22.999], [14.23, 14.954, 22.999], [12.168, 17.097, 22.999], [10.105, 19.241, 22.999]]}, "structure_relaxed_by_DFT": {"cell_angstrom": [[12.376, 0.0, 0.0], [-6.188, 10.718, 0.0], [0.0, 0.0, 28.499]], "elements": ["Co", "Co", "Co", "Co", "Si", "Si", "Si", "Si", "Si", "Si", "Si", "Si", "Si", "Si", "Si", "Si", "Co", "Co", "Co", "Co", "Co", "Co", "Co", "Co", "Co", "Co", "Co", "Co", "Si", "Si", "Si", "Si", "Co", "Co", "Co", "Co", "Si", "Si", "Si", "Si", "Si", "Si", "Si", "Si", "Si", "Si", "Si", "Si", "Co", "Co", "Co", "Co", "Co", "Co", "Co", "Co", "Co", "Co", "Co", "Co", "Si", "Si", "Si", "Si", "Co", "Co", "Co", "Co", "Si", "Si", "Si", "Si", "Si", "Si", "Si", "Si", "Si", "Si", "Si", "Si", "Co", "Co", "Co", "Co", "Co", "Co", "Co", "Co", "Co", "Co", "Co", "Co", "Si", "Si", "Si", "Si", "Co", "Co", "Co", "Co", "Si", "Si", "Si", "Si", "Si", "Si", "Si", "Si", "Si", "Si", "Si", "Si", "Co", "Co", "Co", "Co", "Co", "Co", "Co", "Co", "Co", "Co", "Co", "Co", "Si", "Si", "Si", "Si", "Au", "Au", "Au", "Au", "Au", "Au", "Au", "Au", "Au", "Au", "Au", "Au", "Au", "Au", "Au", "Au", "Au", "Au", "Au", "Au", "Au", "Au", "Au", "Au", "Au", "Au", "Au", "Au", "Au", "Au", "Au", "Au", "Au", "Au", "Au", "Au", "Au", "Au", "Au", "Au", "Au", "Au", "Au", "Au", "Au", "Au", "Au", "Au", "Au", "Au", "Au", "Au", "Au", "Au", "Au", "Au", "Au", "Au", "Au", "Au"], "positions_angstrom": [[0.011, 7.306, 15.16], [2.995, 1.759, 15.099], [6.136, 6.995, 15.223], [9.368, 1.803, 15.204], [-2.506, 10.432, 14.628], [0.676, 5.178, 14.684], [3.741, 10.447, 14.574], [6.833, 5.02, 14.532], [-2.117, 7.637, 14.567], [0.958, 2.28, 14.61], [4.113, 7.627, 14.537], [7.236, 2.264, 14.564], [-4.812, 8.707, 14.706], [-1.559, 3.341, 14.535], [1.515, 8.771, 14.525], [4.541, 3.334, 14.684], [-0.671, 9.372, 13.823], [2.418, 3.975, 13.836], [5.502, 9.264, 13.853], [8.634, 3.926, 13.802], [2.218, 6.661, 13.823], [5.305, 1.293, 13.849], [8.362, 6.652, 13.839], [11.494, 1.262, 13.811], [-1.501, 5.508, 13.899], [1.521, 0.083, 13.841], [4.625, 5.433, 13.829], [7.806, 0.159, 13.762], [0.01, 7.16, 12.988], [3.094, 1.791, 12.961], [6.186, 7.125, 13.009], [9.307, 1.788, 12.986], [-3.101, 8.933, 12.821], [0.016, 3.582, 12.82], [3.106, 8.929, 12.78], [6.186, 3.564, 12.792], [-2.523, 6.803, 12.102], [0.582, 1.444, 12.084], [3.675, 6.789, 12.076], [6.769, 1.45, 12.072], [-5.229, 9.478, 12.096], [-2.114, 4.152, 12.093], [0.964, 9.503, 12.06], [4.052, 4.126, 12.085], [-1.557, 10.499, 12.076], [1.553, 5.148, 12.094], [4.667, 10.492, 12.083], [7.747, 5.134, 12.073], [-0.648, 5.733, 11.318], [2.445, 0.357, 11.305], [5.547, 5.716, 11.303], [8.646, 0.365, 11.292], [-0.914, 8.418, 11.309], [2.179, 3.06, 11.301], [5.284, 8.403, 11.307], [8.385, 3.063, 11.301], [1.553, 7.304, 11.296], [4.651, 1.938, 11.301], [7.741, 7.296, 11.312], [10.846, 1.944, 11.297], [-3.096, 8.928, 10.501], [-0.001, 3.577, 10.499], [3.1, 8.93, 10.486], [6.191, 3.573, 10.491], [0.0, 0.0, 10.261], [-3.094, 5.359, 10.261], [6.188, 0.0, 10.261], [3.094, 5.359, 10.261], [0.584, 8.613, 9.543], [3.678, 3.254, 9.543], [6.772, 8.613, 9.543], [9.866, 3.254, 9.543], [0.979, 5.906, 9.544], [4.073, 0.547, 9.544], [7.167, 5.906, 9.544], [10.262, 0.547, 9.544], [-1.563, 6.917, 9.543], [1.531, 1.558, 9.543], [4.626, 6.917, 9.543], [7.72, 1.558, 9.543], [-3.764, 7.546, 8.772], [-0.67, 2.187, 8.772], [2.424, 7.546, 8.772], [5.518, 2.187, 8.772], [-3.959, 10.205, 8.772], [-0.865, 4.846, 8.772], [2.23, 10.205, 8.772], [5.324, 4.846, 8.772], [-1.558, 9.044, 8.772], [1.536, 3.684, 8.772], [4.63, 9.044, 8.772], [7.724, 3.684, 8.772], [-6.188, 10.718, 8.02], [-3.094, 5.359, 8.02], [0.0, 10.718, 8.02], [3.095, 5.359, 8.02], [0.0, 7.145, 7.8], [3.094, 1.786, 7.8], [6.189, 7.145, 7.8], [9.283, 1.786, 7.8], [-2.543, 10.386, 6.868], [0.551, 5.026, 6.868], [3.645, 10.386, 6.868], [6.739, 5.026, 6.868], [-2.11, 7.728, 6.869], [0.984, 2.369, 6.869], [4.078, 7.728, 6.869], [7.172, 2.369, 6.869], [-4.628, 8.682, 6.868], [-1.534, 3.323, 6.868], [1.56, 8.682, 6.868], [4.654, 3.323, 6.868], [-0.607, 9.322, 6.369], [2.487, 3.963, 6.369], [5.581, 9.322, 6.369], [8.675, 3.963, 6.369], [2.189, 6.583, 6.369], [5.283, 1.224, 6.369], [8.377, 6.583, 6.369], [11.471, 1.224, 6.369], [-1.581, 5.532, 6.368], [1.513, 0.172, 6.368], [4.607, 5.532, 6.368], [7.701, 0.172, 6.368], [0.001, 7.145, 5.5], [3.095, 1.786, 5.5], [6.189, 7.145, 5.5], [9.283, 1.786, 5.5], [5.593, 12.822, 16.574], [10.674, 12.897, 16.979], [8.142, 14.574, 16.523], [5.853, 16.346, 16.922], [4.558, 19.613, 16.621], [8.189, 10.559, 16.599], [13.882, 13.128, 16.997], [12.031, 15.392, 16.707], [9.935, 17.257, 16.678], [7.883, 19.18, 16.918], [12.604, 10.85, 16.009], [3.322, 15.265, 16.263], [14.646, 17.843, 16.533], [12.069, 19.621, 16.861], [16.093, 10.668, 16.982], [6.001, 10.874, 18.774], [10.158, 10.661, 18.716], [8.163, 12.716, 18.637], [6.019, 14.632, 18.866], [3.918, 17.145, 18.708], [1.853, 19.353, 18.808], [14.026, 10.673, 18.757], [12.198, 12.851, 19.065], [10.047, 15.052, 18.746], [7.959, 16.961, 18.724], [5.953, 19.172, 18.894], [16.15, 12.891, 18.776], [14.23, 15.225, 18.726], [12.174, 17.25, 18.753], [10.053, 19.242, 18.839], [5.965, 12.814, 20.78], [10.091, 12.814, 20.78], [8.028, 14.958, 20.78], [5.965, 17.101, 20.78], [3.903, 19.245, 20.78], [8.028, 10.67, 20.78], [14.216, 12.814, 20.78], [12.154, 14.958, 20.78], [10.091, 17.101, 20.78], [8.028, 19.245, 20.78], [12.154, 10.67, 20.78], [3.903, 14.958, 20.78], [14.216, 17.101, 20.78], [12.154, 19.245, 20.78], [16.279, 10.67, 20.78], [5.965, 10.67, 22.83], [10.091, 10.67, 22.83], [8.028, 12.814, 22.83], [5.965, 14.958, 22.83], [3.903, 17.101, 22.83], [1.84, 19.245, 22.83], [14.216, 10.67, 22.83], [12.154, 12.814, 22.83], [10.091, 14.958, 22.83], [8.028, 17.101, 22.83], [5.965, 19.245, 22.83], [16.279, 12.814, 22.83], [14.216, 14.958, 22.83], [12.154, 17.101, 22.83], [10.091, 19.245, 22.83]]}, "notes_on_the_results": {"known_limit": "The work to part is the strained film's, while the metal's surface energy is the unstrained one. The contact angle, the cap on the work of adhesion and any interface energy therefore mix the two, and may be biased where the strain changes the film's area by over 5%, as it does in this cell. The size of that bias wasn't calculated. "}, "run_times": ["search of a film's placings with PET-MAD (188 atoms): 223 s on 16 vCPUs (AMD EPYC).", "r²SCAN+rVV10 relaxation of a slab (188 atoms): 436 s on 60 vCPUs (AMD EPYC).", "r²SCAN+rVV10 relaxation of a slab, 4 runs (60 to 128 atoms): 84 to 1,797 s each on 16 vCPUs (AMD EPYC)."]}